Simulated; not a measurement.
{"formula": "Mo3Si", "space_group": "Pm-3n", "property": "the elastic constants, and the bulk, shear and Young's moduli", "method": {"name": "small strains, starting from the crystal as relaxed in BLYP", "program": "our DFT code", "run_in": "BLYP", "as_run": ["Our DFT code strained the relaxed crystal, in BLYP."], "in_general": "The cell is strained slightly along each independent direction, its atoms are relaxed, and the elastic constants are read from the stresses, in the ground state's own method and magnetic order. The moduli are Hill's means for a dense polycrystal at 0 K. They say how a perfect crystal gives at first, and nothing of when it yields or breaks. Our DFT code, VASP or ABINIT gives the forces and stresses, and our own scripts fit the constants to them. Outside our DFT code they also relax the atoms, and they correct VASP's stress for its cutoff."}, "notes": ["Our DFT code strained the relaxed crystal, in BLYP."], "values": {"bulk_modulus_in_GPa": 221, "shear_modulus_in_GPa": 104, "Young's_modulus_in_GPa": 269}, "structure": {"cell": {"a": 4.973}, "sites": [["Mo", "6c", 0.25, 0, 0.5], ["Si", "2a", 0, 0, 0]], "relaxed_in": "BLYP", "starting_structure": "a measured one from the Crystallography Open Database"}, "notes_on_the_results": {"notes": ["Elastic constants in GPa (atoms relaxed under strains of about 2%): C₁₁ = 399, C₁₂ = 132, C₄₄ = 87.7.", "A polycrystal, by Hill's mean: bulk modulus 221 GPa, shear modulus 104 GPa, Young's modulus 269 GPa, Poisson's ratio 0.30."]}, "run_times": {"this_calculation": ["Our DFT code, BLYP relaxation in a fixed cell for the elastic constants, 2 runs (8 atoms, 14×14×14 k-mesh, 4 steps): 51 to 52 s each on 16 vCPUs (Intel Xeon)."]}}